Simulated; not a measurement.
{"formula": "MoP2O7", "space_group": "P2_1/c", "property": "refractive index and optical absorption", "method": {"name": "r²SCAN+U by independent particles, moved to HSE06's gap, without excitons, local fields, phonons or spin–orbit coupling", "program": "dft", "known_error": "We have no test on magnets, and in our tests on 54 other crystals with direct gaps over 1.2 eV, it missed the refractive index measured below the gap by 3% on average."}, "notes": ["In a magnet one shift for all transitions is crude, and those within an ion's own shell, which colour many such crystals, are missing.", "The onsets share the error of HSE06's gap. In our one test on a magnet of a 4d or 5d metal HSE06's gap was about 2 eV wider than the measured one, and in 44 magnetic insulators of 3d metals it missed by 0.7 eV on average.", "The remaining notes are on the crystal's structure and ground state.", "The gap in r²SCAN+U may be too narrow, but a U on Mo or W can also open a gap in a crystal that is really a metal.", "r²SCAN+U can choose the wrong magnetic order, or give one to a crystal that really has none."], "caution": "Some of these results are doubtful; see the notes after them.", "values": {"refractive_index_at_long_wavelengths": 1.78, "electronic_permittivity": 3.17, "refractive_index_at_589_nm": 1.87, "refractive_index_at_589_nm_by_polarisation": {"at 10° from c": 1.77, "at 9° from b": 1.89, "at 20° from a": 1.95}, "birefringence_at_long_wavelengths": 0.131, "birefringence_at_589_nm": 0.183, "abbe_number": null, "onset_of_direct_absorption_at_1_per_μm_eV": 1.93, "onset_above_band_gap_eV": 0.0, "onset_of_direct_absorption_at_10_per_μm_eV": 3.67, "direct_absorption_at_589_nm_per_μm": 1.6, "efficiency_of_an_ideal_solar_cell_0.5_μm_thick_by_direct_absorption_percent": 13.3}, "structure": {"cell": {"a": 8.785, "b": 5.242, "c": 13.424, "beta": 116.46}, "sites": [["Mo", "4e", 0.2289, 0.2461, 0.4681], ["P", "4e", 0.1886, 0.7382, 0.6188], ["P", "4e", 0.3352, 0.7405, 0.8605], ["O", "4e", 0.02, 0.7027, 0.1214], ["O", "4e", 0.1992, 0.0346, 0.0878], ["O", "4e", 0.2311, 0.574, 0.0493], ["O", "4e", 0.2313, 0.5539, 0.3817], ["O", "4e", 0.2634, 0.0238, 0.353], ["O", "4e", 0.3314, 0.7085, 0.2422], ["O", "4e", 0.4797, 0.2325, 0.0567]], "relaxed_in": "r²SCAN+U (U = 2.7 eV on Mo)", "starting_structure": "a calculated one from the Alexandria database"}, "ground_state": {"method": "r²SCAN+U", "program": "dft", "energy_above_hull_meV_per_atom": 5, "magnetic_order": "antiferromagnetic"}, "notes_on_the_results": {"notes": ["Every transition is moved up by 0.29 eV, which makes the least direct gap 1.93 eV, as in HSE06. That is also its band gap.", "The transition across r²SCAN+U's least direct gap is weak: its Kane energy 2|p|²/m is 0.03 eV, as a mean over polarisations. That is summed over the 2 transitions within about 0.03 eV of the lowest. No transition at that point up to 3.0 eV higher has a mean Kane energy of 1 eV.", "Some polarisation reaches 1 per μm at 1.93 eV, and at 2.15 eV all of them do, a spread of 0.21 eV. The first polarisation lies at 11° from a and the last at 15° from c, 79° apart. In between, the strongest absorption falls back to 0.77 per μm, at 2.04 eV.", "Up to 9 eV, the mean ε₂, smoothed by 0.1 eV, has 6 peaks, of which the lowest in energy and the most prominent are 0.41 at 2.3 eV, 1.4 at 3.8 eV, 1.2 at 5.0 eV and 1.8 at 6.0 eV.", "Light of 589 nm lies above the direct gap, so the index there is the real part of a complex one, which we haven't tested and which can change fast with the wavelength. The mean index doesn't rise from 656 nm to 486, where it is 1.92 and 1.78, so it has no Abbe number.", "Sunlight (AM1.5G) offers 16.1 mA/cm² above the band gap of 1.93 eV, of which a film 500 nm thick on a mirror, with no reflection at its front, absorbs 8.9. With only the radiative loss of a perfect absorber with that gap, a film's efficiency would be 13.3%.", "HSE06 can hold up moments and open a false gap in a compound of a 4d or 5d metal that is really a metal, as many ruthenates and molybdates are.", "The remaining notes are on the crystal's structure and ground state.", "The crystal lies 5 meV per atom above another structure of this formula, one from the Materials Project in space group P2_1."]}, "run_times": {"this_property": ["HSE06 single point with band energies, 2 runs (80 atoms, 6 k-points, bands at 1 k-point, spin-polarised): 3.7 to 3.9 min each on 32 vCPUs (Intel Xeon).", "PBEsol+U single point, 2 runs (80 atoms, 6 k-points, spin-polarised): 19 to 20 s each on 16 vCPUs (Intel Xeon).", "PBEsol+U search for the lowest filling of the orbitals (80 atoms, 6 k-points, spin-polarised, light settings): 3.9 min on 16 vCPUs (Intel Xeon).", "r²SCAN+U single point with independent-particle optics (80 atoms, 40 k-points, 540 bands, k·p interpolation between the k-points, spin-polarised): 18 min on 16 vCPUs (Intel Xeon).", "r²SCAN+U single point with independent-particle optics (80 atoms, 40 k-points, 1 k-point for the optics, 152 empty bands, spin-polarised): 12 min on 16 vCPUs (Intel Xeon).", "Together these used 13 vCPU-hours."]}}